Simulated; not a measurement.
{"formula": "C20H19F", "space_group": "P-1", "property": "relaxed structure and formation energy", "method": {"name": "r²SCAN+rVV10", "program": "dft", "known_error": "On molecular and organic crystals with hydrogen in our tests, none with a Hubbard U, it put 14 formation energies 0.1 eV per atom below their measured enthalpies, and made volumes 5% too small, on average. Its competing phases and elements may have used any of our builds. Put on one zero, their energies agreed within 0.13 meV per atom in nine of ten, but about one magnetic run in fifty ended in another state."}, "notes": ["A learned potential took the relaxation's first steps, and DFT finished it. No distortion of lower symmetry was looked for, except any that an order of spins or orbitals brings, so the crystal may be unstable against one.", "The hull is built from a list of measured and predicted phases of these elements, in the same method. Most of those were relaxed by a learned potential and then loosely by DFT, which in a few left the potential's cell as it was.", "The formation energy leaves out zero-point energy, which matters with so much hydrogen.", "The cohesive energy is relative to free atoms, and not to free molecules.", "An organic compound can lie far above the hull and still keep, since its bonds change only over high barriers.", "The groups are judged by their atoms' distances, and leave out bonds to metals.", "A label such as C1 counts that element's sites, in the structure's order.", "The formation energy is relative to graphite, H₂ molecules and F₂ molecules.", "Our list of phases has no other structure of this formula, so none was compared.", "In a crystal of molecules, the gap in r²SCAN+rVV10 was typically 35 to 45% narrower than by G₀W₀ in our tests."], "structure": {"cell": {"a": 7.454, "b": 9.104, "c": 10.884, "alpha": 97.56, "beta": 110.26, "gamma": 93.31}, "sites": [["C", "2i", 0.0427, 0.2945, 0.4587], ["C", "2i", 0.046, 0.1912, 0.354], ["C", "2i", 0.0898, 0.934, 0.6969], ["C", "2i", 0.0933, 0.0402, 0.8157], ["C", "2i", 0.0966, 0.7279, 0.4852], ["C", "2i", 0.1233, 0.3177, 0.8761], ["C", "2i", 0.1809, 0.1939, 0.8178], ["C", "2i", 0.1991, 0.4613, 0.8849], ["C", "2i", 0.2019, 0.9815, 0.9449], ["C", "2i", 0.2323, 0.9553, 0.6426], ["C", "2i", 0.2324, 0.8519, 0.5354], ["C", "2i", 0.3251, 0.2183, 0.7648], ["C", "2i", 0.3405, 0.4862, 0.8306], ["C", "2i", 0.3825, 0.0834, 0.7028], ["C", "2i", 0.4028, 0.3655, 0.7681], ["C", "2i", 0.4167, 0.6465, 0.8413], ["C", "2i", 0.4193, 0.3333, 0.21], ["C", "2i", 0.4373, 0.9294, 0.2941], ["C", "2i", 0.4579, 0.4455, 0.3348], ["C", "2i", 0.4584, 0.6027, 0.3014], ["H", "2i", 0.0546, 0.9531, 0.1887], ["H", "2i", 0.0968, 0.6493, 0.4011], ["H", "2i", 0.1489, 0.3915, 0.4983], ["H", "2i", 0.1536, 0.2079, 0.3093], ["H", "2i", 0.1338, 0.8724, 0.9457], ["H", "2i", 0.1494, 0.5533, 0.9336], ["H", "2i", 0.2027, 0.0582, 0.0312], ["H", "2i", 0.2969, 0.7036, 0.7851], ["H", "2i", 0.2825, 0.3503, 0.1357], ["H", "2i", 0.3506, 0.9703, 0.9536], ["H", "2i", 0.3391, 0.8703, 0.4904], ["H", "2i", 0.3112, 0.6162, 0.2386], ["H", "2i", 0.3217, 0.8408, 0.2454], ["H", "2i", 0.3489, 0.4277, 0.3791], ["H", "2i", 0.4008, 0.0321, 0.3374], ["H", "2i", 0.4059, 0.2188, 0.2285], ["H", "2i", 0.4033, 0.5685, 0.5913], ["H", "2i", 0.4602, 0.6999, 0.9451], ["H", "2i", 0.4935, 0.6855, 0.3911], ["F", "2i", 0.0158, 0.7046, 0.0713]], "relaxed_in": "r²SCAN+rVV10", "before_relaxation": {"source": "a measured one from the Crystallography Open Database", "space_group": "P-1", "cell": {"a": 7.657, "b": 9.315, "c": 11.162, "alpha": 98.9, "beta": 108.42, "gamma": 93.98}, "sites": [["C", "2i", 0.035, 0.2832, 0.4609], ["C", "2i", 0.0391, 0.1845, 0.3568], ["C", "2i", 0.095, 0.9372, 0.6969], ["C", "2i", 0.0975, 0.041, 0.8155], ["C", "2i", 0.103, 0.7386, 0.4862], ["C", "2i", 0.123, 0.3155, 0.874], ["C", "2i", 0.1811, 0.1943, 0.8178], ["C", "2i", 0.1951, 0.4558, 0.8815], ["C", "2i", 0.2028, 0.9859, 0.9379], ["C", "2i", 0.2362, 0.9582, 0.6452], ["C", "2i", 0.2369, 0.8586, 0.5382], ["C", "2i", 0.3229, 0.2183, 0.7666], ["C", "2i", 0.3346, 0.4814, 0.8288], ["C", "2i", 0.3836, 0.0844, 0.708], ["C", "2i", 0.3982, 0.3627, 0.7692], ["C", "2i", 0.408, 0.6393, 0.8373], ["C", "2i", 0.4281, 0.3421, 0.2084], ["C", "2i", 0.4413, 0.9296, 0.2822], ["C", "2i", 0.456, 0.4536, 0.3282], ["C", "2i", 0.4626, 0.6073, 0.2977], ["H", "2i", 0.031, 0.9548, 0.1869], ["H", "2i", 0.1058, 0.6687, 0.4117], ["H", "2i", 0.1298, 0.3688, 0.4975], ["H", "2i", 0.1378, 0.2, 0.3199], ["H", "2i", 0.1411, 0.8901, 0.9378], ["H", "2i", 0.1494, 0.5382, 0.9236], ["H", "2i", 0.204, 0.0557, 0.0135], ["H", "2i", 0.3077, 0.6858, 0.7849], ["H", "2i", 0.3154, 0.3557, 0.141], ["H", "2i", 0.3306, 0.9767, 0.9404], ["H", "2i", 0.3336, 0.8741, 0.4997], ["H", "2i", 0.3391, 0.6196, 0.2418], ["H", "2i", 0.34, 0.851, 0.236], ["H", "2i", 0.3529, 0.4361, 0.3606], ["H", "2i", 0.407, 0.026, 0.317], ["H", "2i", 0.4151, 0.2434, 0.2273], ["H", "2i", 0.427, 0.5555, 0.6062], ["H", "2i", 0.4453, 0.6889, 0.9273], ["H", "2i", 0.4961, 0.6783, 0.3784], ["F", "2i", 0.0145, 0.7064, 0.0734]]}}, "values": {"formation_energy_eV_per_atom": -0.092, "energy_above_hull_meV_per_atom": 137, "cohesive_energy_eV_per_atom": 5.08, "band_gap_eV": 3.14, "gap_is_direct": false, "least_direct_gap_eV": 3.15, "density_g_per_cm3": 1.35, "volume_Å3_per_atom": 8.53, "magnetic_order": "none", "covalent_groups_of_non_metals_per_formula_unit": {"C20H19F": 1}, "dimensions_of_bonding": 0, "is_polar": false, "nearest_neighbours_Å": {"C–H": 1.08, "C–C": 1.34, "C–F": 1.36}, "neighbours": {"C1, C2, C5, C8 and C11": "1 H at 1.08 to 1.09 Å and 2 C at 1.37 to 1.40 Å (C–C–C 119 to 121°)", "C3, C7, C10, C12, C13, C14 and C15": "3 C at 1.34 to 1.51 Å", "C4": "1 H at 1.09 Å and 3 C (2 at 1.50 and 1 at 1.54 Å)", "C6": "1 F at 1.36 Å and 2 C at 1.37 and 1.38 Å", "C9": "3 H at 1.09 Å and 1 C at 1.54 Å", "C16, C17, C19 and C20": "2 H at 1.09 to 1.10 Å (106 to 107° apart) and 2 C at 1.51 to 1.52 Å (C–C–C 110 to 115°)", "C18": "2 H at 1.08 Å (117° apart) and 1 C at 1.34 Å", "H1, H2, H3, H4, H5, H6, H7, H8, H9, H10, H11, H12, H13, H14, H15, H16, H17, H18 and H19": "1 C at 1.08 to 1.10 Å", "F": "1 C at 1.36 Å"}, "lowest_mixture_of_other_formulas": [{"formula": "CH4", "space_group": "I-43m", "share_of_atoms": 0.562, "formation_energy_eV_per_atom": -0.258, "structure_is_from": "the Materials Project"}, {"formula": "C", "share_of_atoms": 0.388}, {"formula": "HF", "space_group": "Cmc2_1", "share_of_atoms": 0.05, "formation_energy_eV_per_atom": -1.678, "structure_is_from": "our own calculations"}], "energy_above_that_mixture_meV_per_atom": 137}, "measured": ["Measured at 296 K: a = 7.657 Å, b = 9.315 Å, c = 11.162 Å, α = 98.90°, β = 108.42° and γ = 93.98° (Gallucci et al., Acta Crystallographica C, 1993; COD 2001313). The relaxed volume is 7.8% smaller. In the measured cell, the relaxed fractional coordinates put every atom but H within 0.15 Å of its measured place, and every H within 0.26 Å. A measured place of H is often rough, above all where it was found with X-rays, which hardly see H and put it too near the atom that it is bonded to.", "Measured: volume 9.25 Å³/atom (296 K, diffraction)."], "notes_on_the_results": {"notes": ["Its volume ends 8% smaller than in the measured structure from which it began. The calculation leaves out thermal and zero-point expansion.", "The strongest bonds, judged by their lengths, form separate C₂₀H₁₉F groups, and the shortest contact between those is H–H at 2.11 Å. Between atoms other than H it is C–C at 3.42 Å.", "No moments survive from a start with parallel spins.", "The band gap is indirect, from a point near k = (−0.22, 0.33, 0.39) to a point near k = (−0.03, 0.23, 0.21). At their nearest, the two edges' k-points lie 0.18 Å⁻¹ apart. The least direct gap lies at a point near k = (−0.03, 0.23, 0.21). Here k is in the reciprocal axes of the conventional cell."]}, "run_times": {"relaxation_and_ground_state": ["The learned potential PET-MAD, first guess at the structure, which DFT may not use (80 atoms): 90 s on 4 vCPUs (AMD EPYC).", "r²SCAN+rVV10 single point (80 atoms, 12 k-points, spin-polarised): 15 s on 16 vCPUs (AMD EPYC).", "r²SCAN+rVV10 relaxation, 3 runs (80 atoms): from 14 s (18 k-points, 2 steps) to 28 s (12 k-points, 11 steps) on 16 vCPUs (AMD EPYC), summing to 69 s.", "r²SCAN+rVV10 single point with band energies, 3 runs (80 atoms, 18 k-points): from 14 s (bands at 15 k-points) to 29 s (bands at 77 k-points) on 16 vCPUs, summing to 64 s.", "Together these used 45 vCPU-minutes."]}}